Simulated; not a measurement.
{"formula": "Tl3VO4", "space_group": "Imm2", "property": "dielectric response", "method": {"name": "r²SCAN perturbation theory, at 0 K", "program": "dft"}, "notes": ["The indices and the reflectance, at normal incidence, hold well below the gap and above the vibrations, and the polarisability is by Clausius and Mossotti's relation. A single permittivity is a mean over directions, and the single index and the reflectance follow from the mean electronic permittivity. The principal indices are listed lowest first, and the birefringence is their spread.", "Tensors have x along a and y in the plane of a and b, and a Born tensor is that of the atom at its site's listed position, with a row for each direction of the field. An element's sites are numbered in the structure's order.", "The listed frequencies are harmonic, at Γ and transverse, with each degenerate set given once. Stability away from Γ wasn't calculated.", "The static permittivity is for a cell that keeps its shape, so it leaves out any part from a piezoelectric strain.", "The values leave out spin–orbit coupling.", "The remaining notes are on the crystal's structure and ground state.", "A real form can lie above another if it is made at high pressure or temperature. DFT can also misrank two forms, as r²SCAN puts rutile above anatase, and hcp Co above bcc.", "In our tests on thirteen oxides of pentavalent V, the gap in r²SCAN was from 13% narrower than the measured one to 30% wider, and more often wider.", "With spin–orbit coupling a gap in r²SCAN is usually too narrow, so it needn't be nearer the real one than the gap without."], "structure": {"cell": {"a": 5.881, "b": 8.235, "c": 6.497}, "sites": [["Tl", "2a", 0, 0, 0], ["Tl", "4d", 0, 0.2351, 0.4724], ["V", "2b", 0, 0.5, 0.9577], ["O", "4c", 0.2545, 0, 0.311], ["O", "4d", 0, 0.3289, 0.1058]], "relaxed_in": "r²SCAN", "starting_structure": "a calculated one from the Materials Project"}, "values": {"static_permittivity": 20.7, "electronic_permittivity": 5.2, "ionic_permittivity": 15.5, "refractive_index": 2.28, "principal_refractive_indices": [2.216, 2.304, 2.318], "birefringence": 0.102, "reflectance_below_the_gap": 0.152, "electronic_polarisability_Å3_per_formula_unit": 21.9, "static_permittivity_tensor": [[20.1, 0, 0], [0, 28.7, 0], [0, 0, 13.4]], "electronic_permittivity_tensor": [[5.37, 0, 0], [0, 5.31, 0], [0, 0, 4.91]], "born_charges_e": [{"site": "Tl1", "mean": 2.06, "tensor": [[1.74, 0, 0], [0, 2.23, 0], [0, 0, 2.22]]}, {"site": "Tl2", "mean": 1.92, "tensor": [[1.9, 0, 0], [0, 1.76, 0.13], [0, 0.18, 2.09]]}, {"site": "V", "mean": 3.98, "tensor": [[4.43, 0, 0], [0, 4.33, 0], [0, 0, 3.2]]}, {"site": "O1", "mean": -2.58, "tensor": [[-3.92, 0, -1.66], [0, -1.47, 0], [-1.25, 0, -2.35]]}, {"site": "O2", "mean": -2.35, "tensor": [[-1.06, 0, 0], [0, -3.57, 1.79], [0, 1.34, -2.44]]}], "infrared_active_frequencies_cm-1": [25, 48, 51, 58, 84, 87, 100, 118, 121, 133, 296, 339, 344, 345, 726, 753, 760, 833], "permittivity_that_each_adds": [0.1, 3.62, 0.02, 0.01, 0.04, 2.5, 3.88, 0.52, 1.16, 2.44, 0.0, 0.02, 0.0, 0.01, 0.48, 0.3, 0.41, 0.01], "other_optical_frequencies_cm-1": [45, 108, 299], "highest_polar_longitudinal_frequency_cm-1": 845}, "ground_state": {"method": "r²SCAN", "program": "dft", "energy_above_hull_meV_per_atom": 7, "magnetic_order": "none"}, "notes_on_the_results": {"notes": ["Of the 15.5 that the ions add to the mean permittivity, 3.88 comes from the vibration at 100 cm⁻¹ (kinetic energy 58% O, 27% V and 15% Tl), 3.62 from that at 48 cm⁻¹ (72% Tl and 22% O) and 2.50 from that at 87 cm⁻¹ (46% Tl, 35% O and 20% V). The lowest vibration that adds 0.1 or more is at 25 cm⁻¹ (76% Tl and 23% O), and adds 0.10. The polar vibrations' mean frequency, weighted by what each adds and taken over inverse squares, is 75 cm⁻¹.", "The lowest optical vibration's kinetic energy is 76% Tl and 23% O, and the highest one's 99% O.", "The remaining notes are on the crystal's structure and ground state.", "The crystal lies 7 meV per atom above another structure of this formula, one from our own calculations in space group P6_3."], "on_the_method": {"known_error": "In our tests against measurements, in r²SCAN, electronic permittivities over 5, in transition metals' compounds, were typically 16% too high (12 crystals), and static ones from 20 to 40 were 16% off (20, mostly measured at room temperature)."}}, "run_times": {"this_property": ["r²SCAN DFPT Γ-point phonons, permittivity and Born charges with their ground state (8 atoms, 108 k-points, further k-points of its own for the field's response): 24 s on 16 vCPUs (AMD EPYC).", "r²SCAN DFPT Γ-point phonons with their ground state (8 atoms, 384 k-points): 49 s on 16 vCPUs (AMD EPYC).", "Together these used 19 vCPU-minutes."]}}